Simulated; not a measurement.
{"formula": "Rb3Br2Cl", "space_group": "P-3m1", "property": "effective masses", "method": {"name": "r²SCAN+rVV10 without spin–orbit coupling or phonons, as the bare bands' conductivity masses, averaged over each edge's carriers at 300 K", "program": "The DFT code and BoltzTraP2 26.3.1", "known_error": "We have no test on bands as narrow as its holes', whose masses depend strongly on the functional, and whose real carriers often hop as small polarons, while in our tests the electrons' masses of 12 semiconductors were 8% off HSE06's."}, "notes": ["A carrier's mass is the harmonic mean over directions.", "The distance to the next band is the least at one k-point, among the states within 0.1 eV of the edge.", "Spin–orbit coupling splits a degenerate valence top, and can make the holes' density-of-states mass lighter.", "The remaining notes are on the crystal's structure and ground state.", "The gap of a halide in r²SCAN+rVV10 is typically 25 to 35% too narrow, by our tests."], "values": {"electron_mass_mₑ": 0.4, "electron_density_of_states_mass_mₑ": 0.39, "effective_density_of_conduction_states_at_300_K_per_cm3": 6.2e+18, "conduction_bottom_at": "Γ", "distance_to_the_next_conduction_band_eV": 1.35, "hole_mass_mₑ": 5.1, "hole_masses_by_direction_mₑ": {"in the ab plane": 3.7, "along c": 23}, "hole_density_of_states_mass_mₑ": 6.7, "effective_density_of_valence_states_at_300_K_per_cm3": 4.3e+20, "valence_top_at": "Γ", "distance_to_the_next_valence_band_eV": 0.0}, "structure": {"cell": {"a": 4.769, "c": 11.686}, "sites": [["Rb", "1a", 0, 0, 0], ["Rb", "2d", "1/3", "2/3", 0.3443], ["Br", "2d", "1/3", "2/3", 0.8277], ["Cl", "1b", 0, 0, 0.5]], "relaxed_in": "r²SCAN+rVV10", "starting_structure": "a calculated one from the Open Quantum Materials Database"}, "ground_state": {"method": "r²SCAN+rVV10", "program": "dft", "energy_above_hull_meV_per_atom": 6, "magnetic_order": "none"}, "notes_on_the_results": {"notes": ["Two bands meet at the valence top, to within 5 meV."]}, "run_times": {"this_property": ["r²SCAN+rVV10 single point with band energies, 3 runs (6 atoms, 50 k-points): from 5 s (bands at 22 k-points) to 12 s (bands at 31 k-points) on 4 vCPUs (Intel Xeon), summing to 26 s.", "r²SCAN+rVV10 single point with band energies, 3 runs (6 atoms, 50 k-points): from 5 s (bands at 138 k-points) to 10 s (bands at 320 k-points) on 16 vCPUs (Intel Xeon), summing to 24 s.", "BoltzTraP2, band interpolation and Boltzmann transport (6 atoms, 6 bands, 243 irreducible k-points): 10 s on 4 vCPUs (Intel Xeon).", "Together these used 8.8 vCPU-minutes."]}}